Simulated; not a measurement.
{"formula": "LaNi3B", "space_group": "Imma", "property": "relaxed structure and formation energy", "method": {"name": "r²SCAN", "program": "dft", "known_error": "On alloys and other crystals with few anions or none in our tests, it missed measured formation enthalpies by 0.05 eV per atom and volumes by 1.5% on average. Its competing phases and elements may have used any of our builds. Put on one zero, their energies agreed within 0.13 meV per atom in nine of ten, but about one magnetic run in fifty ended in another state."}, "notes": ["A learned potential took the relaxation's first steps, and DFT finished it. No distortion of lower symmetry was looked for, except any that an order of spins or orbitals brings, so the crystal may be unstable against one.", "The hull is built from a list of measured and predicted phases of these elements, in the same method. Most of those were relaxed by a learned potential and then loosely by DFT, which in a few left the potential's cell as it was.", "In our tests the cohesive energies of 22 transition metals missed by 0.4 eV per atom on average, and a compound carries its elements' errors in proportion.", "The states at the Fermi level are averaged over about 0.1 eV.", "A label such as Ni1 counts that element's sites, in the structure's order.", "The formation energy is relative to double hcp La, ferromagnetic fcc Ni and α-rhombohedral B.", "The relaxed crystal is itself among the listed phases, one from the Materials Project."], "structure": {"cell": {"a": 4.911, "b": 7.1, "c": 8.221}, "sites": [["La", "4e", 0, 0.25, 0.4257], ["Ni", "4a", 0, 0, 0], ["Ni", "8g", 0.25, 0.575, 0.25], ["B", "4e", 0, 0.25, 0.8691]], "relaxed_in": "r²SCAN", "before_relaxation": {"source": "a calculated one from the Materials Project", "space_group": "Imma", "cell": {"a": 4.909, "b": 7.083, "c": 8.223}, "sites": [["La", "4e", 0, 0.25, 0.4261], ["Ni", "4a", 0, 0, 0], ["Ni", "8g", 0.25, 0.5738, 0.25], ["B", "4e", 0, 0.25, 0.8685]]}}, "values": {"formation_energy_eV_per_atom": -0.433, "energy_above_hull_meV_per_atom": 0, "cohesive_energy_eV_per_atom": 5.25, "band_gap_eV": 0.0, "states_at_fermi_level_per_eV_per_atom": 0.52, "unenhanced_sommerfeld_coefficient_mJ_per_K2_per_mol_of_atoms": 1.23, "density_g_per_cm3": 7.55, "volume_Å3_per_atom": 14.33, "magnetic_order": "none", "dimensions_of_bonding": 3, "is_polar": false, "nearest_neighbours_Å": {"Ni–B": 2.0, "La–B": 2.98}, "neighbours": {"La": "2 B at 2.98 Å, 12 Ni (4 at 2.99, 4 at 3.09 and 4 at 3.19 Å) and 4 La (2 at 3.75 and 2 at 3.79 Å) [1 more B at 3.65 Å]", "Ni1": "2 B at 2.08 Å (180° apart), 4 Ni at 2.45 Å and 4 La at 3.09 Å", "Ni2": "2 B at 2.00 Å (103° apart), 5 Ni (2 at 2.45, 2 at 2.46 and 1 at 2.49 Å) and 4 La (2 at 2.99 and 2 at 3.19 Å)", "B": "6 Ni (4 at 2.00 and 2 at 2.08 Å) and 2 La at 2.98 Å [BNi₆La₂ square antiprism]"}, "lowest_mixture_of_other_formulas": [{"formula": "LaNi4B", "space_group": "Imma", "share_of_atoms": 0.667, "formation_energy_eV_per_atom": -0.383, "structure_is_by_analogy": true}, {"formula": "La2Ni5B4", "space_group": "C2/m", "share_of_atoms": 0.244, "formation_energy_eV_per_atom": -0.482, "structure_is_from": "the Materials Project"}, {"formula": "LaNi", "space_group": "Cmcm", "share_of_atoms": 0.089, "formation_energy_eV_per_atom": -0.264, "structure_is_from": "the Materials Project"}], "energy_above_that_mixture_meV_per_atom": -37}, "notes_on_the_results": {"notes": ["No other structure of this formula was found to lie lower.", "No lower state came from starting with parallel or opposed spins."]}, "run_times": {"relaxation_and_ground_state": ["r²SCAN single point, 11 runs: from 12 s (10 atoms, 256 k-points, light settings) to 2.5 min (20 atoms, 128 k-points, spin-polarised, light settings) on 4 vCPUs, summing to 7.2 min.", "r²SCAN relaxation (10 atoms, 288 k-points, 5 steps): 87 s on 4 vCPUs (AMD EPYC 7R43).", "r²SCAN single point with band energies (10 atoms, 360 k-points, bands at 231 k-points): 34 s on 4 vCPUs (AMD EPYC).", "Together these used 37 vCPU-minutes."]}}